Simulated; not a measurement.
{"property": "core-level binding energies and their shifts (XPS)", "surface": "bare Pd(111)", "species": "EtOH (ethanol), adsorbed whole. Its O is bonded to 1 Pd of the surface.", "structure_from": "r²SCAN+rVV10 in our DFT code relaxed it, after a search with a learned potential. It's the lowest structure found in which the adsorbate stays whole, and its reactions, which may lead lower, weren't searched for. In that functional it lies at -0.84 eV from the clean slab and the free adsorbate.", "series": ["Core levels after adsorption of water and the alcohols, ROH, on bare Pd(111), changing the group R", "Core levels after adsorption of ethyl compounds, EtX, on bare Pd(111), changing the head group X", "Core levels after adsorption of EtOH on the close-packed faces of bare metals, changing the metal"], "slab": "The slab was cut from the bulk crystal, with 4 atomic layers. The lowest 2 are held at the bulk's places. Here its cell has 64 Pd, 2 C, O and 6 H in all, on 1.05 nm², which makes 0.95 of the added species per nm².", "definition": "A binding energy is the energy that takes one electron out of that atom's core shell, with the other electrons relaxed and the nuclei held, as in the main line of an X-ray photoelectron spectrum (XPS). It counts from the Fermi level. For a shift from a gas, the clean face's work function is added. A shift is this line less the other, so that a positive one is a higher binding energy. Its initial-state part is the change in the depth of the shell's Kohn–Sham level without a hole, and its final-state part is the rest, which is negative where the hole is better screened. Satellites, multiplets and vibrations are left out.", "method": "Plane-wave PAW DFT in VASP 6.6.1, in r²SCAN, RPBE and PBEsol, all on that one structure, with a cutoff of 450 eV, real-space projectors, Gaussian smearing of 0.15 eV, a shifted 3×3 mesh, and the Coulomb kernel cut off across the vacuum. The PAW files are Pd, C, O and H. Each energy is the difference of two self-consistent total energies, with and without the hole (ΔSCF). The hole is spherical and has no spin, and the rest of the core is frozen. The runs have no spin. The electron goes to the Fermi level. Our own classical correction, for a charge and its mirror image with the calculated dipole, takes out the repulsion of the hole's periodic images. Charges are Bader's, from critic2, and count the hole's own. They're only a rough guide to a shift, since a hole makes its atom's basin swell, and the border between two atoms of one element moves easily. So a species' gain of Bader electrons overstates what the hole draws from the slab, most of all where its atom is bonded to the surface. A bond here is a distance within about 0.4 Å of the sum of two covalent radii.", "scale": "The calculation gives only differences, so each functional is made to match one measured line of each element, which no shift depends on: O 1s at 539.9 eV in H2O gas (as given by Ozaki et al., 2016); C 1s at 290.84 eV in CH4 gas (as given by Wang and Chong, 2025); Pd 3d5/2 at 335.08 eV from the Fermi level in palladium (as given by NIST Technical Note 1289).", "known_errors": "Our lab check was on faces of metals, clean and with atoms or small molecules. r²SCAN missed 19 measured shifts of the substrate's own top atoms by 0.07 eV on average, or 20% of their mean size (RPBE by 0.06 eV and PBEsol by 0.06 eV), and by 0.1 at most, and had the right sign in 15 of the 15 of 0.2 eV or more. It missed 34 binding energies by 0.20 eV on average, or 0.05% (RPBE by 0.26 eV and PBEsol by 0.27 eV), and by 0.7 at most. In a change of those from one species or surface to another it missed by 0.29 eV, or 23% of the changes' mean size. That met our own marks. On the molecules by which we chose the PAW files, r²SCAN's shifts differed on average from those of all-electron PySCF, whose whole core relaxes, by 0.03 eV for O (2%; 8 molecules; 0.05 eV in the final-state part alone), 0.05 eV for C (1%; 10 molecules; 0.03 eV in the final-state part alone) and 0.12 eV for Pd (in a shift of only 0.0; 2 molecules; 0.01 eV in the final-state part alone). In tests on Al, Cu or Ru, a line moved by 0.02 eV on average and 0.07 at most with the holes twice as far apart, at the same coverage (6 holes, in PBEsol); by 0.01 eV on average and 0.02 at most with a finer k-mesh (6 holes, in PBEsol); by 0.04 eV on average and 0.14 at most with a cutoff of 600 eV and exact projectors (6 holes, in r²SCAN). At the top of a tall species the holes' distance moved one by 0.11 eV. No thicker slab of a metal was tested. No shift of a surface species from a free molecule was checked against measurements, and such a one also has the error of the face's vacuum level. The lines are for this coverage, and include the field of the species in the other cells. In three PBEsol tests outside metals, a quarter of the coverage moved a line by 0.14 to 0.37 eV, or 14 to 27% of the species' change to the vacuum level. A line also depends on its structure: bonds 0.02 Å shorter moved one molecule's Hf 4f by 0.22 eV.", "substrate": {"about": "Its own lines are of a hole in a supercell of 64 atoms of the bulk crystal, at the slab's calculated lattice. The scales' crystals have lattices of their own, so even a pure metal's line can differ a little from the one that sets its scale.", "binding_energy_eV": {"Pd 3d5/2": {"r²SCAN": 335.09, "RPBE": 335.09, "PBEsol": 335.09}}, "clean_face's_work_function_eV": {"r²SCAN": 5.28, "RPBE": 5.08, "PBEsol": 5.4}, "work_function_with_the_species_in_r²SCAN_eV": 4.56}, "lines": [{"line": "O 1s", "atom": "O1", "which_is": "O in EtOH, bonded to H and C, and to Pd of the surface", "atoms_like_it_with_itself": 1, "bond_lengths_ang": {"H": [0.97], "C": [1.45], "surface Pd": [2.3]}, "height_over_the_clean_face's_outermost_heavy_atom_ang": 2.3, "binding_energy_eV": {"r²SCAN": 532.34, "RPBE": 532.32, "PBEsol": 532.28}, "shifts": [{"from": "free EtOH's O bonded to H and C", "eV": {"r²SCAN": -1.15, "RPBE": -1.33, "PBEsol": -1.16}, "initial-state_part_in_r²SCAN_eV": 2.06, "final-state_part_in_r²SCAN_eV": -3.21}], "in_r²SCAN": {"bader_charge_without_and_with_the_hole_e": [-1.15, -0.81], "species'_gain_of_bader_electrons_with_the_hole": 0.38, "correction_for_the_hole's_images_already_included_eV": -0.05}}, {"line": "C 1s", "atom": "C2", "which_is": "C in EtOH, bonded to 2 H, O and C", "atoms_like_it_with_itself": 1, "bond_lengths_ang": {"H": [1.09, 1.1], "O": [1.45], "C": [1.5]}, "height_over_the_clean_face's_outermost_heavy_atom_ang": 3.0, "binding_energy_eV": {"r²SCAN": 285.92, "RPBE": 285.88, "PBEsol": 285.75}, "shifts": [{"from": "free EtOH's C bonded to 2 H, O and C", "eV": {"r²SCAN": -1.14, "RPBE": -1.31, "PBEsol": -1.2}, "initial-state_part_in_r²SCAN_eV": 1.28, "final-state_part_in_r²SCAN_eV": -2.42}], "in_r²SCAN": {"bader_charge_without_and_with_the_hole_e": [0.48, -0.61], "species'_gain_of_bader_electrons_with_the_hole": 0.35, "correction_for_the_hole's_images_already_included_eV": -0.1}}, {"line": "C 1s", "atom": "C3", "which_is": "C in EtOH, bonded to 3 H and C", "atoms_like_it_with_itself": 1, "bond_lengths_ang": {"H": [1.09, 1.09, 1.1], "C": [1.5]}, "height_over_the_clean_face's_outermost_heavy_atom_ang": 3.2, "binding_energy_eV": {"r²SCAN": 284.26, "RPBE": 284.3, "PBEsol": 284.11}, "shifts": [{"from": "free EtOH's C bonded to 3 H and C", "eV": {"r²SCAN": -1.19, "RPBE": -1.34, "PBEsol": -1.26}, "initial-state_part_in_r²SCAN_eV": 1.13, "final-state_part_in_r²SCAN_eV": -2.32}], "in_r²SCAN": {"bader_charge_without_and_with_the_hole_e": [-0.01, -1.12], "species'_gain_of_bader_electrons_with_the_hole": 0.3, "correction_for_the_hole's_images_already_included_eV": -0.14}}, {"line": "Pd 3d5/2", "atom": "Pd4", "which_is": "surface Pd bonded to 9 Pd, and to O of the species", "atoms_like_it_with_itself": 1, "bond_lengths_ang": {"Pd": "2.76 to 2.79", "species O": [2.3]}, "height_over_the_clean_face's_outermost_heavy_atom_ang": 0.1, "binding_energy_eV": {"r²SCAN": 334.95, "RPBE": 334.92, "PBEsol": 334.94}, "shifts": [{"from": "the substrate's own line", "eV": {"r²SCAN": -0.13, "RPBE": -0.16, "PBEsol": -0.15}, "initial-state_part_in_r²SCAN_eV": -0.12, "final-state_part_in_r²SCAN_eV": -0.01}], "in_r²SCAN": {"bader_charge_without_and_with_the_hole_e": [0.1, 0.26], "correction_for_the_hole's_images_already_included_eV": 0.0}}], "agreement_of_the_functionals": {"shifts_whose_sign_they_agree_on": 4, "shifts_whose_sign_they_disagree_on": 0, "their_mean_span": "0.13 eV, or 15% of the shifts' mean size"}, "clean_face's_top_atoms'_binding_energies_in_r²SCAN_eV": ["Pd bonded to 9 Pd, 0.0 Å deep: 334.83", "Pd bonded to 12 Pd, 2.2 Å deep: 335.02"], "structure": {"about": "In Å, with z along the outward normal. The atoms with lines are numbered, and the rest of the species and the slab's nearest atoms follow.", "cell_ang": [[11.004, 0.0, 0.0], [-5.502, 9.529, 0.0], [0.0, 0.0, 21.0]], "atoms": ["O1 0.00 0.00 0.00", "C2 -1.18 0.45 0.70", "C3 -1.09 1.94 0.88", "Pd4 0.09 0.26 -2.28", "H -1.03 2.44 -0.11", "H -0.20 2.22 1.44", "H -1.97 2.32 1.39", "H -1.22 -0.06 1.67", "H -2.08 0.18 0.12", "H 0.00 -0.97 -0.01", "Pd -1.30 2.65 -2.34", "Pd -2.69 0.25 -2.35", "Pd 2.85 0.25 -2.33", "Pd 1.47 2.65 -2.34", "Pd 1.44 1.04 -4.57", "Pd 1.46 -2.14 -2.34", "Pd -1.30 -2.14 -2.34", "Pd -1.30 1.05 -4.58", "Pd 0.07 -1.33 -4.58", "Pd 0.08 5.02 -2.33"]}, "run_times": ["the ground state of a slab in VASP, in PBEsol and then RPBE and then r²SCAN (73 atoms): 2,202 s on 16 vCPUs (AMD EPYC).", "a core hole of a slab in VASP, in PBEsol and then RPBE and then r²SCAN, 4 runs (73 atoms): 1,513 to 1,813 s each on 16 vCPUs (AMD EPYC, Intel Xeon)."]}